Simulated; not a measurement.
{"formula": "Mg2(BO3)F", "space_group": "Pnma", "property": "electronic permittivity and Born charges", "method": {"name": "HSE06 perturbation theory, with the ions held, on the structure from r²SCAN", "program": "dft", "known_error": "In our tests of HSE06 on 19 crystals without moments, the electronic permittivity was typically 2% from the measured one, and at worst 35% too low."}, "notes": ["The indices and the reflectance, at normal incidence, hold well below the gap and above the vibrations, and the polarisability is by Clausius and Mossotti's relation. A single permittivity is a mean over directions, and the single index and the reflectance follow from the mean electronic permittivity. The principal indices are listed lowest first, and the birefringence is their spread.", "Tensors have x along a and y in the plane of a and b, and a Born tensor is that of the atom at its site's listed position, with a row for each direction of the field. An element's sites are numbered in the structure's order.", "The structure's stability wasn't tested in HSE06.", "The remaining notes are on the crystal's structure and ground state.", "The gap in r²SCAN is typically 20 to 30% too narrow, by our tests."], "values": {"electronic_permittivity": 2.49, "refractive_index": 1.58, "principal_refractive_indices": [1.542, 1.594, 1.599], "birefringence": 0.057, "reflectance_below_the_gap": 0.05, "electronic_polarisability_Å3_per_formula_unit": 5.38, "electronic_permittivity_tensor": [[2.54, 0, 0], [0, 2.38, 0], [0, 0, 2.56]], "born_charges_e": [{"site": "Mg1", "mean": 2.12, "tensor": [[2.21, 0, 0.08], [0, 2.1, 0], [0.05, 0, 2.05]]}, {"site": "Mg2", "mean": 2.09, "tensor": [[2.07, 0, -0.02], [0, 2.06, 0], [-0.07, 0, 2.14]]}, {"site": "B", "mean": 2.01, "tensor": [[2.58, 0, -0.04], [0, 0.8, 0], [0.02, 0, 2.64]]}, {"site": "O1", "mean": -1.66, "tensor": [[-2.38, 0, -0.11], [0, -1.31, 0], [-0.1, 0, -1.31]]}, {"site": "O2", "mean": -1.7, "tensor": [[-1.55, 0, -0.36], [0, -1.31, 0], [-0.42, 0, -2.24]]}, {"site": "O3", "mean": -1.71, "tensor": [[-1.73, 0, 0.53], [0, -1.3, 0], [0.52, 0, -2.1]]}, {"site": "F", "mean": -1.15, "tensor": [[-1.21, 0, -0.02], [0, -1.05, 0], [0.03, 0, -1.19]]}]}, "structure": {"cell": {"a": 9.328, "b": 3.091, "c": 9.41}, "sites": [["Mg", "4c", 0.1017, 0.25, 0.1813], ["Mg", "4c", 0.1345, 0.25, 0.57], ["B", "4c", 0.173, 0.25, 0.87], ["O", "4c", 0.0285, 0.25, 0.8571], ["O", "4c", 0.2387, 0.25, 0.0025], ["O", "4c", 0.2569, 0.25, 0.7483], ["F", "4c", 0.0081, 0.25, 0.39]], "relaxed_in": "r²SCAN", "starting_structure": "a measured one from the Crystallography Open Database"}, "ground_state": {"method": "r²SCAN", "program": "dft", "energy_above_hull_meV_per_atom": 4, "magnetic_order": "none"}, "run_times": {"this_property": ["HSE06 single point (28 atoms, 12 k-points): 22 s on 16 vCPUs (AMD EPYC).", "HSE06 DFPT permittivity and Born charges with their ground state (28 atoms, 12 k-points): 7.0 min on 16 vCPUs (AMD EPYC).", "Together these used 2.0 vCPU-hours."]}}